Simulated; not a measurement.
{"property": "charge levels of a point defect", "host": "anatase TiO₂", "formula": "TiO2", "space_group": "I4_1/amd", "defect": "Y on a site of Ti", "symbol": "Y_Ti", "method": "The defects' values and the gaps are calculated by DFT, and not measured. The main ones are the hybrid HSE06's, with r²SCAN's beside them where those were obtained. The program is the DFT code, a plane-wave PAW code, at 420 eV, with one mean-value k-point in each supercell. In every functional the cell is held at r²SCAN's lattice, and the host's sites and the distances between them are r²SCAN's. At each charge r²SCAN relaxed many starts in the small cell (sites, bonds made or broken, spins and random moves), and the best of those in the main cell. HSE06 then relaxed the best few at the charges that might be stable, with further starts where a carrier might settle on one atom. Charged cells have Kumagai and Oba's correction (Phys. Rev. B 89, 195205), by our own code, with the static permittivity. Band edges are the perfect crystal's in the same functional, a hybrid's from a coarse mesh plus r²SCAN's change to a fine one, and they aren't shifted to the measured gap. As a check of the size, r²SCAN's lowest structures were relaxed again in the large cell. There is no spin–orbit coupling, dispersion term or vibrational energy. Each run's spin is collinear and fixed. Open shells with no net spin were tried only on dangling bonds in a covalent crystal, or where some moments had turned over by themselves. Holes on separate anions were mostly tried only with parallel spins, so their net spin is undecided.", "known_error": "Against 60 measured levels of pairs, most of them in Si and none a deep one in an oxide, this method's HSE06 missed by 0.09 eV on average and by at most 0.42, so close levels or spins may be in the wrong order, and 14 of the 60 came out metastable or at or beyond a band's edge. Against 18 measured binding energies HSE06 missed by 0.21 eV on average and by at most 0.74, nearly always binding too strongly. Other functionals' values weren't checked against measurements. Levels in wide-gap oxides and nitrides are probably less sure, since they move with the share of exact exchange. The large cell moved about 95% of r²SCAN's levels and bindings by 0.09 eV or less, though it tends to move a layered host's further. Searching 61 defects again, with three times the random moves, found a lower state in HSE06 for 5 of them, by 0.2 to 0.5 eV, and at 7 of 183 stable charges.", "definitions": "Each charge has the lowest sites, shape and spin that were found for it, so a level may join states on unlike sites. Levels are thermodynamic. Stable charges, structures and unlabelled values are HSE06's. A level at or just beyond an edge is of a localised state, and may lie inside the real gap, above all where HSE06's is too narrow. Another functional's values are for the same charges, from its own valence band, and may lie outside its own gap. They're left out where no such state was obtained in it, or its lowest isn't counted. A state isn't counted if a carrier has over 30% of its weight spread on the far half of the atoms, so shallow, hydrogen-like levels are missing, and such a donor or acceptor shows as charged across the gap. Nor is one in which the host breaks down at an extreme charge, by joining its anions with more holes than the parts bring or by further atoms leaving their sites, though most that have a milder charge's shape do count, as do most pairs with v_O at +2. Such states weren't searched in full. A state's energy is its cell's less the perfect cell's, with its electrons exchanged at the valence band's top and no reservoir for its atoms. Its nearest atoms are in Å from its middle. An atom's moment is the spin in its share of the cell, which can be a neighbour's dangling bond's. A small v is a vacancy.", "notes_with_values_in_HSE06_unless_they_name_another_method": ["Some of these results are doubtful; see the notes after them."], "band_gap_eV": {"HSE06": 3.65, "r2SCAN": 2.53}, "stable_charges_in_HSE06": [1, 0, -1], "charge_transition_levels": [{"transition": "(+1/0)", "above_valence_band_eV": {"HSE06": 0.85, "r2SCAN": 0.18, "r2SCAN_in_the_large_cell": 0.17}, "below_conduction_band_in_HSE06_eV": 2.79}, {"transition": "(0/-1)", "above_valence_band_eV": {"HSE06": 0.94, "r2SCAN": 0.26, "r2SCAN_in_the_large_cell": 0.27}, "below_conduction_band_in_HSE06_eV": 2.7}], "states": [{"method": "HSE06", "charge": 1, "stable_for_fermi_levels_eV": [0.0, 0.85], "net_spin_μB": 2, "structure": "One Y lies on a 6-fold site of Ti, with 6 O at 2.14 to 2.33 Å. Its largest moments, in μB, are 0.89 on O and 0.89 on O.", "energy_eV": {"HSE06": -1350.624}, "of_which_Kumagai_Oba_correction_eV": 0.088, "nearest_atoms": ["Y 0.00 0.00 0.00", "O 0.01 -2.06 -0.58", "O 2.06 -0.01 0.58", "O 0.01 2.06 -0.58", "O -2.06 -0.01 0.57", "O 0.00 0.00 2.33", "O 0.00 0.00 -2.33"], "next_state_found": {"method": "HSE06", "higher_by_eV": {"HSE06": 0.35}, "net_spin_μB": 2, "structure": "One Y lies on a 6-fold site of Ti, with 6 O at 2.12 to 2.34 Å. Its largest moments, in μB, are 0.90 on O and 0.83 on O."}}, {"method": "HSE06", "charge": 0, "stable_for_fermi_levels_eV": [0.85, 0.94], "net_spin_μB": 1, "structure": "One Y lies on a 6-fold site of Ti, with 6 O at 2.13 to 2.33 Å. Its largest moments, in μB, are 0.89 on O.", "energy_eV": {"HSE06": -1349.771}, "of_which_Kumagai_Oba_correction_eV": 0, "nearest_atoms": ["Y 0.00 0.00 0.00", "O 2.04 -0.01 0.59", "O -2.04 -0.01 0.59", "O 0.01 -2.07 -0.56", "O 0.01 2.07 -0.55", "O 0.00 0.00 2.23", "O 0.00 0.00 -2.33"], "next_state_found": {"method": "HSE06", "higher_by_eV": {"HSE06": 0.17}, "net_spin_μB": 1, "structure": "One Y lies on a 6-fold site of Ti, with 6 O at 2.13 to 2.23 Å. Its largest moments, in μB, are 0.88 on O."}}, {"method": "HSE06", "charge": -1, "stable_for_fermi_levels_eV": [0.94, 3.65], "net_spin_μB": 0, "structure": "One Y lies on a 6-fold site of Ti, with 6 O at 2.13 to 2.23 Å.", "energy_eV": {"HSE06": -1348.826}, "of_which_Kumagai_Oba_correction_eV": -0.035, "nearest_atoms": ["Y 0.00 0.00 0.00", "O 2.05 -0.01 0.57", "O 0.00 -2.05 -0.57", "O 0.01 2.05 -0.57", "O -2.05 -0.01 0.57", "O 0.00 -0.01 -2.23", "O 0.00 0.00 2.23"]}], "search": {"charges_tried": [-3, -2, -1, 0, 1, 2], "r2SCAN_relaxations_in_the_small_cell": 230, "r2SCAN_relaxations_in_the_main_cell": 17, "HSE06_relaxations": 20}, "host_crystal": {"lattice": "relaxed in r²SCAN", "primitive_cell_Å": ["-3.7778 0.0000 0.0000", "0.0000 -3.7778 0.0000", "1.8889 1.8889 4.7916"], "atoms_Å": ["Ti 0.0000 -0.9445 1.1979", "Ti -1.8889 -0.9445 3.5937", "O 0.0000 -2.8334 0.7885", "O -1.8889 0.9445 4.0031", "O 0.0000 -0.9445 3.1843", "O -1.8889 -0.9445 1.6073"], "static_permittivity_in_r2SCAN_xx_yy_zz": [57.0, 57.0, 27.0], "supercells": {"small": {"atoms": 72, "nearest_image_Å": 9.6}, "main": {"atoms": 162, "nearest_image_Å": 12.8, "matrix": [[2, -1, 2], [1, -2, -2], [4, 1, 1]], "k_point": [0.23, -0.23, -0.208]}, "large": {"atoms": 324, "nearest_image_Å": 16.5}}}, "notes_on_the_results": {"notes_with_values_in_HSE06_unless_they_name_another_method": ["Y_Ti(+1) has a state in which atoms of the host have joined or left their sites to take the further holes, which isn't counted. It would lie under the less positive charges for a Fermi level below 1.15 eV. The state that is given lies 0.50 eV above it.", "Y_Ti(+2) has a state in which atoms of the host have joined or left their sites to take the further holes, which isn't counted. It would lie under the less positive charges for a Fermi level below 1.11 eV.", "In HSE06 the host traps a hole by itself, 0.51 eV from the band's edge, so a further one that a defect holds no more than 0.05 eV deeper isn't counted."]}, "run_times": ["search of many r²SCAN relaxations, four at a time, in the small cell, 6 runs (72 atoms): 214 to 1,799 s each on 16 vCPUs (AMD EPYC).", "r²SCAN relaxation, in the main cell, 18 runs: 55 to 351 s each on 8 vCPUs (AMD EPYC).", "HSE06 band edges, in the primitive cell (6 atoms): 9 s on 32 vCPUs (AMD EPYC).", "r²SCAN band edges, in the primitive cell, 2 runs (6 atoms): 6 to 23 s each on 32 vCPUs (AMD EPYC).", "HSE06 relaxation, in the main cell, 21 runs: 6 to 23 s each on one H100.", "r²SCAN relaxation, in the large cell, 5 runs: 5 to 22 s each on one H100."]}